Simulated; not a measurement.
{"formula": "Zr2TeS3", "space_group": "C2/m", "property": "lattice thermal conductivity", "of": {"temperature_K": 300}, "method": {"name": "the phonons' Boltzmann equation with three-phonon, four-phonon and isotope scattering, and wave-like tunnelling between branches, on forces from r²SCAN+rVV10", "program": "The DFT code, phono3py 4.13 and FourPhonon 1.3, with our own scripts for the force constants", "known_error": "In our test of r²SCAN+rVV10 near 300 K on 14 crystals of layers or chains, and none of molecules, it was typically a factor of 1.4 from the measured value, and mostly too high."}, "notes": ["Te and S are ordered here on sites with like surroundings, over which a real sample may mix them at random. The conductivity is the ordered model's. Scattering by disorder is left out, so the disordered alloy's may be several times lower, above all where it mixes unlike masses.", "The conductivity is a mean over directions, for the perfect lattice as it is at 0 K, whether or not that survives to this temperature.", "The force constants were fitted to the forces in 118 randomly displaced supercells, without the long-range forces of Born charges, for which the crystal's gap in r²SCAN+rVV10 is too narrow.", "Across weak bonds the value is the least sure: in three layered crystals, other random supercells moved it by 11 to 24%, and the ratio of the best direction to the worst by up to 37%.", "The strongest bonds set the cubic forces' share, which says little of a loosely held atom.", "The carriers' medians are weighted by the heat that each mode carries, and that of the free path needn't be the product of the other two. These medians follow whichever modes still carry the heat, so more scattering can raise them.", "The carriers' speed along a direction is only its part that way, and the figures that name no direction are of the mean.", "Branches are counted from the lowest at each wavevector.", "The phonons' mesh has 750 wavevectors, and a listed mode's share of the heat is that of all its equivalent wavevectors together. The modes nearest Γ also stand for the longer waves that the mesh misses, so their shares, and those of the lowest frequencies, depend on the mesh.", "Tunnelling between branches is in the conductivity, and is left out of the shares of the heat and of the medians.", "An element's sites are numbered in the order in which the structure lists them.", "Wavevectors q are in the reciprocal axes of the conventional cell.", "The values leave out spin–orbit coupling."], "caution": "The crystal's structure or ground state is in some doubt; see the notes after the results.", "structure": {"cell": {"a": 14.169, "b": 3.753, "c": 12.967, "beta": 117.4}, "sites": [["Zr", "4i", 0.2526, 0, 0.1232], ["Zr", "4i", 0.2458, 0, 0.6203], ["Te", "4i", 0.1009, 0, 0.2159], ["S", "4i", 0.139, 0, 0.7347], ["S", "4i", 0.3622, 0, 0.5125], ["S", "4i", 0.3618, 0, 0.014]], "relaxed_in": "r²SCAN+rVV10", "starting_structure": "a calculated one from the Alexandria database"}, "values": {"conductivity_W_per_m_K": 5.4, "conductivity_by_axis_W_per_m_K": {"a": 2.1, "b": 9.0, "c": 5.9}, "principal_conductivities_W_per_m_K": [1.1, 5.9, 9.0], "isotopically_pure_conductivity_W_per_m_K": 5.4, "conductivity_in_100_nm_grains_W_per_m_K": 3.2, "conductivity_by_axis_within_one_100_nm_grain_W_per_m_K": {"a": 1.2, "b": 5.7, "c": 3.2}, "frequency_below_which_heat_is_carried_in_100_nm_grains_cm-1": {"50%": 55, "90%": 127}, "percent_of_heat_by_the_lowest_three_branches_in_100_nm_grains": 47, "lattice_thermal_diffusivity_mm2_per_s": 3.6, "isochoric_heat_capacity_MJ_per_m3_K": 1.5, "heat_carriers": {"median_free_path_nm": 58, "median_speed_km_per_s": 2.6, "median_lifetime_ps": 26, "percent_of_heat_capacity_that_carries_half_the_heat": 1.1}, "heat_carriers_along_the_best_direction": {"median_speed_km_per_s": 2.1, "median_lifetime_ps": 19, "percent_of_heat_capacity_that_carries_half_the_heat": 1.1}, "heat_carriers_along_the_worst_direction": {"median_speed_km_per_s": 1.3, "median_lifetime_ps": 44, "percent_of_heat_capacity_that_carries_half_the_heat": 0.16}, "frequency_below_which_heat_is_carried_cm-1": {"50%": 40, "90%": 108}, "percent_of_heat_by_frequency_cm-1": {"0 to 20": 14, "20 to 40": 36, "40 to 60": 21, "60 to 80": 9, "80 to 100": 8, "100 to 120": 4, "120 to 140": 3, "over 140": 5}, "percent_of_heat_by_branch": {"1": 16, "2": 21, "3": 27, "4": 5, "5": 8, "6": 3, "7 to 36": 21}, "modes_that_carry_the_most_heat": [{"branch": 3, "at": "q = (0, 0, 1/5)", "equivalent_wavevectors": 2, "frequency_cm-1": 26, "speed_km_per_s": 4.8, "lifetime_ps": 110, "percent_of_heat": 3.2}, {"branch": 3, "at": "q = (1/5, 1/15, 0)", "equivalent_wavevectors": 4, "frequency_cm-1": 31, "speed_km_per_s": 4.8, "lifetime_ps": 59, "percent_of_heat": 3.1}, {"branch": 3, "at": "q = (0, 1/15, 0)", "equivalent_wavevectors": 2, "frequency_cm-1": 30, "speed_km_per_s": 5.0, "lifetime_ps": 71, "percent_of_heat": 2.6}, {"branch": 3, "at": "q = (1/5, 0, −1/5)", "equivalent_wavevectors": 2, "frequency_cm-1": 26, "speed_km_per_s": 4.8, "lifetime_ps": 78, "percent_of_heat": 2.2}, {"branch": 2, "at": "q = (1/5, 0, −1/5)", "equivalent_wavevectors": 2, "frequency_cm-1": 16, "speed_km_per_s": 3.0, "lifetime_ps": 180, "percent_of_heat": 2.1}, {"branch": 2, "at": "q = (1/5, 1/15, 0)", "equivalent_wavevectors": 4, "frequency_cm-1": 20, "speed_km_per_s": 3.0, "lifetime_ps": 83, "percent_of_heat": 1.8}, {"branch": 3, "at": "q = (1/5, 1/15, −1/5)", "equivalent_wavevectors": 4, "frequency_cm-1": 40, "speed_km_per_s": 4.7, "lifetime_ps": 33, "percent_of_heat": 1.7}, {"branch": 2, "at": "q = (0, 1/15, 0)", "equivalent_wavevectors": 2, "frequency_cm-1": 19, "speed_km_per_s": 3.1, "lifetime_ps": 110, "percent_of_heat": 1.7}], "heat_capacity_weighted_anharmonic_linewidth_percent_of_frequency": 2.6, "cubic_forces_at_classical_thermal_displacements_percent_of_harmonic": 17, "four_phonon_percent_of_heat_carrying_phonons_scattering": 6, "tunnelling_percent_of_conductivity": 3}, "ground_state": {"method": "r²SCAN+rVV10", "program": "dft", "energy_above_hull_meV_per_atom": 12, "magnetic_order": "none"}, "notes_on_the_results": {"notes": ["The direction of the lowest principal value lies along the normal to b and c.", "The conductivity would be 7% higher without four-phonon scattering, and 4% lower in the relaxation-time approximation.", "Our own correction for the longest sound waves, which phono3py's mesh samples poorly, gives 12% of the conductivity.", "The grains' walls are taken to scatter every phonon. The conductivity in grains includes 0.15 W/(m K) of tunnelling, which was calculated again with the walls' scattering added to the modes' widths. The values by axis within one grain include tunnelling.", "By the fitted force constants, the lowest optical mode at Γ is 50 cm⁻¹, with 46% of its kinetic energy on Zr (26% on Zr1 and 20% on Zr2), 37% on Te and 17% on S; and the lowest mode of the waves that double the cell, at q = (0, 0, 1/2), is 18 cm⁻¹, moving the atoms mostly along a, with 45% of its kinetic energy on Zr (36% on Zr1), 30% on Te and 24% on S (13% on S3). Under 40 cm⁻¹ the fit can be off by tens of cm⁻¹, and can hide a weak instability. A mode can be low because its atoms are heavy, so these shares needn't show which atom is held most loosely.", "A separate calculation of its harmonic spectrum, by frozen waves, found no imaginary mode at its own wavevectors.", "The remaining notes are on the crystal's structure and ground state.", "In r²SCAN+rVV10, a gap as narrow as this crystal's is often half the real one, or less."]}, "run_times": {"this_property": ["Drawing of randomly displaced supercells: 1 s on 4 vCPUs (AMD EPYC).", "r²SCAN+rVV10 single point, 122 runs: from 12 s (36 atoms, 18 k-points) to 82 s (60 atoms, 24 k-points) on 16 vCPUs, summing to 65 min.", "phono3py and FourPhonon, phonon Boltzmann transport with three-phonon scattering and randomly sampled four-phonon processes, after a fit of force constants to given forces (12 atoms, 750 three-phonon q-points): 10 min on 16 vCPUs (AMD EPYC).", "Together these used 20 vCPU-hours."]}}